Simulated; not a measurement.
{"formula": "Y3Au2Ga", "space_group": "P4/mmm", "property": "orbital make-up of the electronic states", "method": {"name": "r²SCAN, with Löwdin's projections of the states", "program": "our DFT code", "known_error": "In our tests on 61 crystals, our DFT code and VASP agreed within 0.05 eV on a centre and 1 point on a share nine times in ten, but another choice of orbitals often changes a share by 10 to 60% of itself, and typically moves a centre by 0.1 eV, or by 0.3 for an early metal's d and 0.7 for a metal's p."}, "notes": ["Our DFT code projects the states on free atoms' orbitals, made orthogonal by Löwdin's method, and our own script averages over energy, so counts and shares are approximate.", "A shell's centre is the mean energy of the middle 80% of its filled states, over all its element's atoms, and its marks are the means around their 10% and 90% points. Its count includes its share of the bonds, so a formally empty shell has one too.", "Energies are from the Fermi level, and states are counted down to −12 eV, or −17 for Y 4d, Ga 4s and Ga 4p. A shell may have gaps between its marks, so its centre is a mean and needn't be a level. Weight in a distant band can pull a mark far out, and the centre too.", "Densities of states are of both spins, and are converged to about 5%, except beside narrow peaks and in dips. Those at the Fermi level are averaged over about 0.1 eV, so beside a steep edge they take in its tail.", "The rest of the states lies in shells that aren't named, such as most elements' outer s, or in no orbital, as between the atoms. Most metals' empty p shells aren't projected on, so their neighbours' counts and shares take in part of that weight.", "The d shell of Y is wide enough to take in part of the neighbours' states, so its weight in the filled states and at the Fermi level can be too high.", "These states are calculated without spin–orbit coupling, which would split Au 5d."], "values": {"filled_shells": {"Y 4d": {"electrons_per_atom": 2.1, "centre_eV": -2.54, "lower_mark_eV": -5.8, "upper_mark_eV": -0.3}, "Au 5d": {"electrons_per_atom": 9.6, "centre_eV": -5.07, "lower_mark_eV": -5.6, "upper_mark_eV": -4.2}, "Ga 4s": {"electrons_per_atom": 1.2, "centre_eV": -6.39, "lower_mark_eV": -7.8, "upper_mark_eV": -3.6}, "Ga 4p": {"electrons_per_atom": 2.4, "centre_eV": -2.01, "lower_mark_eV": -5.1, "upper_mark_eV": -0.6}}, "states_at_the_fermi_level_per_eV_per_atom": 0.53, "mean_states_per_eV_per_atom_in_ranges_from_the_fermi_level": {"−1.5 to 0 eV": 0.56, "−0.3 to 0 eV": 0.51, "0 to 0.3 eV": 0.51, "0 to 1.5 eV": 0.86}, "shares_at_the_fermi_level_percent": {"Y 4d": 65, "Ga 4p": 9, "Au 5d": 5, "Ga 4s": 1, "the rest": 20}, "states_at_the_fermi_level_per_eV_per_atom_of_its_element": {"Y 4d": 0.69, "Au 5d": 0.078, "Ga 4s": 0.041, "Ga 4p": 0.28}}, "structure": {"cell": {"a": 3.577, "c": 10.77}, "sites": [["Y", "1a", 0, 0, 0], ["Y", "2g", 0, 0, 0.3337], ["Au", "2h", 0.5, 0.5, 0.1703], ["Ga", "1d", 0.5, 0.5, 0.5]], "relaxed_in": "r²SCAN", "starting_structure": "a calculated one from the Alexandria database"}, "ground_state": {"method": "r²SCAN", "program": "our DFT code", "energy_above_hull_meV_per_atom": 61, "magnetic_order": "none"}, "notes_on_the_results": {"notes": ["Within 1.5 eV of the Fermi level the density of states, per eV and atom and averaged over about 0.1 eV, is highest (1.38) at +1.30 eV. Within 1.5 eV of the Fermi level it is lowest (0.47) at −0.30 eV."]}, "run_times": {"this_property": ["Our DFT code, r²SCAN single point with density of states (6 atoms, 400 k-points, 1,944-point k-mesh for the density of states): 36 s on 4 vCPUs (AMD EPYC)."]}}